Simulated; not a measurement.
{"formula": "SrRhZn2", "space_group": "Cmcm", "property": "plasma frequency and Fermi velocity", "method": {"name": "r²SCAN", "program": "The DFT code and BoltzTraP2 26.3.1", "known_error": "In our tests on 28 metals, its plasma frequencies missed the measured ones by 13% in the median and were mostly too high, most of all in the magnets Fe and FeSn, at 1.7 and 2.6 times the measured."}, "notes": ["BoltzTraP2 interpolated the bands from 505 irreducible k-points. The sums over the Fermi surface are at 300 K, without spin–orbit coupling. The plasma frequency is Drude's, unscreened. All electrons are taken to have one mean free path λ, which isn't calculated. Correlations that make electrons heavier are left out."], "caution": "The crystal's structure or ground state is in some doubt; see the notes after the results.", "values": {"plasma_frequency_eV": 4.35, "rms_fermi_velocity_1e5_m_per_s": 5.79, "resistivity_times_mean_free_path_1e-16_ohm_m2": 16.4, "lowest_plasma_frequency_eV": 2.71, "highest_plasma_frequency_eV": 5.38, "resistivity_times_mean_free_path_along_best_axis_1e-16_ohm_m2": 11.6, "resistivity_times_mean_free_path_along_worst_axis_1e-16_ohm_m2": 33.6}, "structure": {"cell": {"a": 4.166, "b": 11.055, "c": 7.356}, "sites": [["Sr", "4c", 0, 0.0527, 0.25], ["Rh", "4c", 0, 0.7743, 0.25], ["Zn", "8f", 0, 0.3221, 0.0642]], "relaxed_in": "r²SCAN", "starting_structure": "a calculated one from the Open Quantum Materials Database"}, "ground_state": {"method": "r²SCAN", "program": "dft", "energy_above_hull_meV_per_atom": 8, "magnetic_order": "none"}, "notes_on_the_results": {"notes": ["The plasma frequency is 5.38 eV along c, 4.52 along a and 2.71 along b, with a root mean square of 4.35. On their own k-mesh, these sums have 0.46 states per eV and atom at the Fermi level.", "The resistivity times λ is 11.6 × 10⁻¹⁶ Ω m² along c, 15.0 along a and 33.6 along b, with a harmonic mean of 16.4.", "The remaining notes are on the crystal's structure and ground state.", "The crystal lies 8 meV per atom above another structure of this formula, one from Alexandria in space group Pnma."]}, "run_times": {"this_property": ["r²SCAN single point with band energies (8 atoms, 300 k-points, bands at 102 k-points): 25 s on 4 vCPUs (AMD EPYC).", "r²SCAN single point with band energies, 4 runs (8 atoms, 300 k-points): from 13 s (bands at 505 k-points) to 20 s (bands at 320 k-points) on 16 vCPUs (AMD EPYC), summing to 65 s.", "BoltzTraP2, band interpolation and Boltzmann transport, 3 runs (8 atoms): from 7 s (6 bands, 102 irreducible k-points) to 9 s (6 bands, 505 irreducible k-points) on 4 vCPUs (AMD EPYC), summing to 23 s.", "Together these used 21 vCPU-minutes."]}}